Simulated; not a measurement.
{"formula": "TiMnAs", "space_group": "Pnma", "property": "Bader charges", "method": {"name": "r²SCAN, with Bader's analysis of the density", "program": "our DFT code", "known_error": "In our tests on over 100 crystals, our DFT code's and VASP's mean charges of an element differed by 0.01 e in the median, and by about 0.3 e at most, in perchlorates, where our DFT code's match a calculation with all the electrons."}, "notes": ["A Bader charge is not an oxidation state: in a salt it's usually smaller, and in an alloy it also counts how the atoms share the space.", "Our own script averages the atoms' charges, and gives any maximum of the density on a bond between two like atoms of a non-metal or metalloid to those atoms.", "Electrons between the atoms, as in an electride, count as an atom's unless the density has a maximum there.", "The remaining notes are on the crystal's structure and ground state.", "r²SCAN can give a metal moments that are too large, or that the real one lacks, and can choose the wrong order."], "values": {"mean_charges_e": {"Ti": 1.31, "Mn": 0.23, "As": -1.54}, "mean_basin_volumes_Å3": {"Ti": 10.8, "Mn": 12.6, "As": 20.4}}, "structure": {"cell": {"a": 6.366, "b": 3.603, "c": 7.636}, "sites": [["Ti", "4c", 0.0472, 0.25, 0.1789], ["Mn", "4c", 0.1352, 0.25, 0.5619], ["As", "4c", 0.2465, 0.25, 0.8692]], "relaxed_in": "r²SCAN", "starting_structure": "a calculated one from the Open Quantum Materials Database"}, "ground_state": {"method": "r²SCAN", "program": "our DFT code", "energy_above_hull_meV_per_atom": 0, "magnetic_order": "ferrimagnetic"}, "run_times": {"this_property": ["Our DFT code, r²SCAN single point with Bader charges (12 atoms, 500 k-points, spin-polarised): 68 s on 16 vCPUs (Intel Xeon)."]}}